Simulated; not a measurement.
{"formula": "Ti2Au8Zn", "space_group": "C2/m", "property": "orbital make-up of the electronic states", "method": {"name": "r²SCAN, with Löwdin's projections of the states", "program": "our DFT code", "known_error": "In our tests on 61 crystals, our DFT code and VASP agreed within 0.05 eV on a centre and 1 point on a share nine times in ten, but another choice of orbitals often changes a share by 10 to 60% of itself, and typically moves a centre by 0.1 eV, or by 0.3 for an early metal's d and 0.7 for a metal's p."}, "notes": ["Our DFT code projects the states on free atoms' orbitals, made orthogonal by Löwdin's method, and our own script averages over energy, so counts and shares are approximate.", "A shell's centre is the mean energy of the middle 80% of its filled states, over all its element's atoms, and its marks are the means around their 10% and 90% points. Its count includes its share of the bonds, so a formally empty shell has one too.", "In our tests against measurement (in arXiv:1505.05245 and arXiv:2007.11150), r²SCAN put the d states of Zn and Cd 1.6 to 3.2 eV too high.", "Energies are from the Fermi level, and states are counted down to −12 eV, or −17 for Ti 3d and Zn 3d. A shell may have gaps between its marks, so its centre is a mean and needn't be a level. Weight in a distant band can pull a mark far out, and the centre too.", "Densities of states are of both spins, and are converged to about 5%, except beside narrow peaks and in dips. Those at the Fermi level are averaged over about 0.1 eV, so beside a steep edge they take in its tail.", "The rest of the states lies in shells that aren't named, such as most elements' outer s, or in no orbital, as between the atoms. Most metals' empty p shells aren't projected on, so their neighbours' counts and shares take in part of that weight.", "These states are calculated without spin–orbit coupling, which would split Au 5d."], "caution": "The crystal's structure or ground state is in some doubt; see the notes after the results.", "values": {"filled_shells": {"Ti 3d": {"electrons_per_atom": 2.9, "centre_eV": -2.42, "lower_mark_eV": -6.3, "upper_mark_eV": -0.2}, "Au 5d": {"electrons_per_atom": 9.7, "centre_eV": -4.95, "lower_mark_eV": -6.7, "upper_mark_eV": -3.1}, "Zn 3d": {"electrons_per_atom": 10.0, "centre_eV": -7.72, "lower_mark_eV": -8.0, "upper_mark_eV": -6.5}}, "states_at_the_fermi_level_per_eV_per_atom": 0.43, "mean_states_per_eV_per_atom_in_ranges_from_the_fermi_level": {"−1.5 to 0 eV": 0.4, "−0.3 to 0 eV": 0.42, "0 to 0.3 eV": 0.5, "0 to 1.5 eV": 0.88}, "shares_at_the_fermi_level_percent": {"Ti 3d": 59, "Au 5d": 14, "the rest": 27}, "states_at_the_fermi_level_per_eV_per_atom_of_its_element": {"Ti 3d": 1.39, "Au 5d": 0.085, "Zn 3d": 0.006}}, "structure": {"cell": {"a": 13.705, "b": 4.553, "c": 6.844, "beta": 118.23}, "sites": [["Ti", "4i", 0.2906, 0, 0.3441], ["Au", "4i", 0.1157, 0, 0.4314], ["Au", "4i", 0.167, 0, 0.894], ["Au", "4i", 0.3447, 0, 0.8029], ["Au", "4i", 0.4737, 0, 0.2777], ["Zn", "2a", 0, 0, 0]], "relaxed_in": "r²SCAN", "starting_structure": "a calculated one from the Alexandria database"}, "ground_state": {"method": "r²SCAN", "program": "our DFT code", "energy_above_hull_meV_per_atom": 59, "magnetic_order": "none"}, "notes_on_the_results": {"notes": ["Within 1.5 eV of the Fermi level the density of states, per eV and atom and averaged over about 0.1 eV, is highest (1.55) at +1.00 eV. It stays above half of that from +0.53 to +1.43 eV. Within 1.5 eV of the Fermi level it is lowest (0.35) at −0.45 eV.", "The remaining notes are on the crystal's structure and ground state.", "Started from a learned potential's guess instead, DFT relaxes the crystal into another form, with space group C2/m and 16.93 Å³ per atom, which is 9 meV per atom lower, and which the energy above the hull doesn't count."]}, "run_times": {"this_property": ["Our DFT code, r²SCAN single point with density of states (11 atoms, 384 k-points, 2,816-point k-mesh for the density of states): 2.0 min on 16 vCPUs (Intel Xeon)."]}}